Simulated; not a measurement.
{"formula": "NaV5Br12", "space_group": "P1", "property": "magnetic ground state among collinear orders", "method": {"name": "r²SCAN+U+rVV10 (U = 1 eV on V)", "program": "dft", "known_error": "On oxides and halides with a U in our tests, it told rightly whether a magnet has a net moment or is an antiferromagnet in 158 of 184, missed measured ordered moments by 0.3 μB on average, and gave an order to 10 of 11 that really have none. Its competing phases and elements may have used any of our builds. Put on one zero, their energies agreed within 0.13 meV per atom in nine of ten, but about one magnetic run in fifty ended in another state."}, "notes": ["The moments are spins alone, and a site's is that within a sphere whose radius is about 0.4 of its atom's shortest bond.", "A label such as V3 counts that element's sites, in the structure's order.", "The crystal's structure is within 0.1 Å of space group C2/m.", "In our tests on five chlorides and bromides, the gap in r²SCAN with a U was up to 1.5 eV too narrow.", "With a U, an order of the d orbitals can distort a crystal far more than it really does."], "caution": "Some of these results are doubtful; see the notes after them.", "values": {"magnetic_order": "ferrimagnetic", "kind_of_order_is_decided_in_this_method": false, "net_moment_μB_per_formula_unit": 8.0, "magnetisation_T": 0.2, "site_moments_μB": {"V3": 2.59, "V4": 2.53, "V2": 1.94, "V5": 2.59, "V1": -2.57}, "list_of_orders": [{"order": "the ground state's order (spins opposed in half of the V–V pairs at 3.83 Å and 1/3 at 6.57 Å)", "energy_meV_per_magnetic_atom": -4.1}, {"order": "spins opposed in half of the V–V pairs at 3.83 Å and 2/3 at 6.57 Å", "energy_meV_per_magnetic_atom": -3.4}, {"order": "parallel spins", "energy_meV_per_magnetic_atom": 0}, {"order": "spins opposed in 7/12 of the V–V pairs at 3.83 Å and half at 6.57 Å", "energy_meV_per_magnetic_atom": 0.4}]}, "structure": {"cell": {"a": 6.606, "b": 6.618, "c": 12.62, "alpha": 95.1, "beta": 94.88, "gamma": 119.94}, "sites": [["Na", "1a", 0, 0, 0], ["V", "1a", 0.1665, 0.834, 0.5], ["V", "1a", 0.3325, 0.6648, 1], ["V", "1a", 0.5004, 0.5003, 0.5], ["V", "1a", 0.6657, 0.3314, 0], ["V", "1a", 0.8337, 0.1666, 0.4999], ["Br", "1a", 0.0486, 0.4071, 0.1216], ["Br", "1a", 0.1276, 0.1276, 0.3797], ["Br", "1a", 0.2055, 0.539, 0.6185], ["Br", "1a", 0.3179, 0.3259, 0.8784], ["Br", "1a", 0.4009, 0.0316, 0.1219], ["Br", "1a", 0.4622, 0.794, 0.3814], ["Br", "1a", 0.54, 0.2075, 0.6192], ["Br", "1a", 0.5901, 0.9503, 0.878], ["Br", "1a", 0.6754, 0.6827, 0.1215], ["Br", "1a", 0.7938, 0.4599, 0.3808], ["Br", "1a", 0.8722, 0.8738, 0.6203], ["Br", "1a", 0.9668, 0.6017, 0.8785]], "relaxed_in": "r²SCAN+U+rVV10 (U = 1 eV on V)", "starting_structure": "a guess, made by putting other elements into another crystal's structure, and relaxing or resizing it with learned potentials"}, "ground_state": {"method": "r²SCAN+U+rVV10", "program": "dft", "energy_above_hull_meV_per_atom": 8}, "notes_on_the_results": {"notes": ["By their coarse meshes of k-points, the list's energies can be several meV off.", "The crystal's relaxation began in space group C2/m with 18 atoms in the primitive cell, and didn't keep that symmetry.", "The magnetic order is undecided, since the lowest states are too close to rank with confidence. One of them has a net moment of 2.1 μB per formula unit, and the values are for another. Spins are opposed in all of the V1–V3 pairs at 3.82 Å and in all of the V1–V5 pairs at 3.82 Å.", "This is the lowest state found from 46 collinear starts. The list's distances and energies, per V, are from rougher runs with fewer k-points, on the structure relaxed from parallel spins. With the two compared states relaxed and with the full k-points, this state lies 11.6 meV per V below parallel spins. The list leaves out further states, from +1.2 up.", "The electrons with a U may settle in several states, and this is the lowest that a search found in this cell. The orbitals with a U have less symmetry than the starting structure, and the atoms were free to follow."]}}